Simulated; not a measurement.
{"formula": "BiInS2", "space_group": "P2", "property": "electric field gradients and quadrupole couplings", "method": {"name": "r²SCAN+rVV10", "program": "dft", "known_error": "In our tests on 74 crystals, 83 quadrupole couplings of various elements lay typically 10% from the measured ones, and within 25% four times in five, though small ones can be far off."}, "notes": ["The gradients are for atoms at rest. Vzz is the tensor's principal value of largest size. A coupling is the size of eQVzz/h, for the isotope's tabulated quadrupole moment Q (Stone, IAEA, INDC(NDS)-0833, 2021, and for Bi arXiv:2503.19488). A site's number counts its element's sites in the structure's order. The gradients are calculated with harder PAW data than usual, which can change the gradients at elements other than Bi by about a tenth.", "Spin–orbit coupling is left out, which can move the gradients at and beside Bi and In. In our tests it moved some heavy elements' by next to nothing, and Bi's in Bi₂Se₃ by over half."], "values": {"sites": {"Bi": {"Vzz_1e21_V_per_m2": 85.5, "asymmetry": 0.2, "Vzz_axis": "towards a neighbouring S", "isotope": "209Bi", "quadrupole_coupling_size_MHz": 873, "highest_NQR_line_MHz": 145}, "In1": {"Vzz_1e21_V_per_m2": -1.85, "asymmetry": 0.52, "isotope": "115In", "quadrupole_coupling_size_MHz": 34.5, "highest_NQR_line_MHz": 5.63}, "In2": {"Vzz_1e21_V_per_m2": 5.97, "asymmetry": 0.37, "isotope": "115In", "quadrupole_coupling_size_MHz": 111, "highest_NQR_line_MHz": 18.4}, "S1": {"Vzz_1e21_V_per_m2": 5.34, "asymmetry": 0.39, "isotope": "33S", "quadrupole_coupling_size_MHz": 8.96, "highest_NQR_line_MHz": 4.59}, "S2": {"Vzz_1e21_V_per_m2": 2.4, "asymmetry": 0.78, "isotope": "33S", "quadrupole_coupling_size_MHz": 4.02, "highest_NQR_line_MHz": 2.21}}}, "structure": {"cell": {"a": 6.675, "b": 3.641, "c": 8.308, "beta": 97.6}, "sites": [["Bi", "2e", 0.2347, 0, 0.4992], ["In", "1a", 0, 0.3099, 0], ["In", "1c", 0.5, 0.8221, 0], ["S", "2e", 0.1978, 0.819, 0.1793], ["S", "2e", 0.299, 0.3124, 0.8247]], "relaxed_in": "r²SCAN+rVV10", "starting_structure": "a calculated one from the Alexandria database"}, "ground_state": {"method": "r²SCAN+rVV10", "program": "dft", "energy_above_hull_meV_per_atom": 49, "magnetic_order": "none"}, "notes_on_the_results": {"notes": ["By Löwdin's projections, Bi's p orbital along the axis of Vzz holds 0.65 electrons, and the two across it 1.04 each on average. These counts move charge from anions to cations, so they compare only between sites with like neighbours, and to about 0.03 electron. In our tests such counts followed large changes of a gradient, but not always those of about 10%.", "At In1, In2, S1 and S2, a coarser mesh of k-points may change the gradient by up to a quarter, or by 0.04 × 10²¹ V/m² where it is small.", "The remaining notes are on the crystal's structure and ground state.", "Another structure of this formula, one from Alexandria in space group P2_1/m, lies 19 meV per atom below the crystal.", "Spin–orbit coupling takes the ground state's density of states at the Fermi level from 0.13 to 0.23 per eV per atom."]}, "run_times": {"this_property": ["r²SCAN+rVV10 single point with electric field gradients, 2 runs (8 atoms, 800 eV cutoff): 56 s (960 k-points) and 96 s (1,848 k-points) on 16 vCPUs (AMD EPYC).", "r²SCAN+rVV10 single point (8 atoms, 440 k-points): 15 s on 16 vCPUs (AMD EPYC).", "Together these used 45 vCPU-minutes."]}}